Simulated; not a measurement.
{"formula": "SiC", "space_group": "P6_3mc", "property": "point defect", "of": {"defect": "Cd on C's site", "site": ["C", "2b", "1/3", "2/3", 0.4381]}, "method": {"name": "DD-RSH-CAM supercell at one k-point, with the atoms relaxed from where r²SCAN left them after a search in PBEsol, and corrected for its size, with r²SCAN's changes of energy in a larger supercell of 184 atoms", "program": "VASP 6.6.1, with our DFT code for the band gap and the permittivities, and pydefect 0.10.1 for the correction", "known_error": "This sort of defect wasn't checked systematically, but donors' levels deeper than 0.1 eV were 0.4 eV from measured ones on average, and anion vacancies' 0.2 eV; those tests had no larger supercell and no relaxation in the hybrid. This method failed a later check on impurities of many sorts, though it would have passed without the cases in Ge. It missed 6 of 24 measured levels, and we allowed at most a fifth. With each missed one put at a band edge, it was off by 19% of the gap on average, and a guess of mid-gap by 28%. That leaves out 82 more, which it hadn't settled or hadn't been run for. Of the 17 in hosts other than Ge it missed 3, and was off by 14%, against that guess's 25%."}, "notes": ["No charge more positive than +4 was calculated, though it may reach one, so a level may be missing. Each charge's spin was chosen at a k-point that splits degenerate levels, and in PBEsol unless another came close there, so a higher one may be the true one. Only the nearest neighbours are listed, so longer bonds may be left out. An element's sites are numbered in the order in which the structure lists them.", "The remaining notes are on the crystal's structure and ground state.", "A crystal with this formula and space group has been made, but this one began from another, predicted structure, and needn't have the same arrangement of atoms.", "The gap in r²SCAN is typically 20 to 30% too narrow, by our tests."], "caution": "Some of these results are doubtful; see the notes after them.", "values": {"host_band_gap_eV": 3.36, "stable_charges": [4, 3, 2, 1, 0, -1, -2], "further_charges_may_be_stable": true, "transition_levels": [{"charges": "+4/+3", "above_valence_band_eV": 0.66, "below_conduction_band_eV": 2.7}, {"charges": "+3/+2", "above_valence_band_eV": 1.18, "below_conduction_band_eV": 2.18}, {"charges": "+2/+1", "above_valence_band_eV": 1.62, "below_conduction_band_eV": 1.74}, {"charges": "+1/0", "above_valence_band_eV": 2.02, "below_conduction_band_eV": 1.34}, {"charges": "0/-1", "above_valence_band_eV": 2.79, "below_conduction_band_eV": 0.56}, {"charges": "-1/-2", "above_valence_band_eV": 3.21, "below_conduction_band_eV": 0.15}], "capture_of_a_carrier": {"charge_before": 2, "captures": "electron", "zero_phonon_line_eV": 1.74, "relaxation_energy_eV": 0.24, "mean_phonon_energy_meV": 76, "huang_rhys_factor": 3.1, "classical_barrier_to_nonradiative_capture_eV": 2.38, "emission_peak_if_radiative_eV": 1.5, "emission_width_at_300_K_eV": 0.33}}, "structure": {"cell": {"a": 3.078, "c": 10.076}, "sites": [["Si", "2a", 0, 0, 0], ["Si", "2b", "1/3", "2/3", 0.2501], ["C", "2a", 0, 0, 0.1874], ["C", "2b", "1/3", "2/3", 0.4381]], "relaxed_in": "r²SCAN", "starting_structure": "a calculated one from the Alexandria database"}, "ground_state": {"method": "r²SCAN", "program": "our DFT code", "energy_above_hull_meV_per_atom": 0, "magnetic_order": "none"}, "notes_on_the_results": {"notes": ["Charges from +4 to −2 were calculated, in a supercell of 96 atoms whose images lie 10.1 Å apart. There, at one mean-value k-point, away from Γ, VASP relaxed 66 defect structures with PBEsol, and then, with r²SCAN, the best at each charge that the defect held. A relaxation stops, often at its first step in the second functional, once it is predicted to gain under 4 meV more in the first or 8 meV in the second, and that gain is counted. One that runs out of steps may have up to 50 meV left. The size correction (after Kumagai and Oba) uses a static permittivity of 9.8 to 10.4 by axis. Each of two sites of C had its own search through the charges. The numbers here are for the site C2, on which the defect costs least in r²SCAN, to within 0.05 eV, at a charge of 0.", "VASP then relaxed the perfect cell and seven of the defect's structures in DD-RSH-CAM, on the same lattice. The perfect cell's atoms hardly moved. The valence-band top is the perfect cell's highest level, moved by r²SCAN's step from its k-point to the true top, and the gap of 3.4 eV is DD-RSH-CAM's by our DFT code. DD-RSH-CAM's share of exact exchange falls from 100% at short range to 15% at long range, which is the inverse of the crystal's electronic permittivity, and is half way between at 0.3 Å.", "With r²SCAN, VASP also relaxed the states that are stable or nearly so in a larger supercell, of 184 atoms whose images lie 13.0 Å apart, and corrected them likewise. That changed their energies by −0.23 eV at +4, −0.17 eV at +3, −0.04 eV at +2, +0.02 eV at +1, −0.05 eV at 0, +0.02 eV at −1 and −0.10 eV at −2. DD-RSH-CAM wasn't run in that cell, and its energies at those charges are given the same changes. A still larger cell might move a level by up to as much again, either way.", "As the Fermi level rises through the gap, the defect's charge goes from +4 to +3, then +2, then +1, then 0, then −1, then −2. (+4/+3) lies 0.66 eV above the valence-band top and 2.70 eV below the conduction-band bottom. (+3/+2) lies 1.18 eV above the valence-band top and 2.18 eV below the conduction-band bottom. (+2/+1) lies 1.62 eV above the valence-band top and 1.74 eV below the conduction-band bottom. (+1/0) lies 2.02 eV above the valence-band top and 1.34 eV below the conduction-band bottom. (0/−1) lies 2.79 eV above the valence-band top and 0.56 eV below the conduction-band bottom. (−1/−2) lies 3.21 eV above the valence-band top and 0.15 eV below the conduction-band bottom.", "Counting from the valence-band top, the study from r²SCAN's energies, in HSE06's gap of 3.1 eV, has (+4/+3) at 0.55 eV; (+3/+2) at 1.10 eV; (+2/+1) at 1.56 eV; (+1/0) at 1.98 eV; (0/−1) at 2.75 eV. That puts (+4/+3) 2.60 eV, (+3/+2) 2.04 eV, (+2/+1) 1.59 eV, (+1/0) 1.16 eV and (0/−1) 0.39 eV below HSE06's conduction-band bottom.", "At a charge of −2, it has 4 Si at 2.24 to 2.27 Å, where C had 4 Si at 1.89 Å. At a charge of −1, with one unpaired electron and 64% of the atoms' spin on one Cd and two Si, it has 4 Si at 2.27 Å, where C had 4 Si at 1.89 Å. At a charge of 0, with two unpaired electrons and 64% of the atoms' spin on one Cd and three Si, it has 4 Si at 2.27 to 2.31 Å, where C had 4 Si at 1.89 Å. At a charge of +1, with one unpaired electron and 56% of the atoms' spin on one Si and one Cd, it has 4 Si at 2.27 to 2.36 Å, where C had 4 Si at 1.89 Å. At a charge of +2, with two unpaired electrons and 55% of the atoms' spin on one Cd and two Si, it has 4 Si at 2.33 to 2.39 Å, where C had 4 Si at 1.89 Å.", "The defect's own relaxation in DD-RSH-CAM gained 0.02 eV at +4, 0.03 eV at +3, 0.02 eV at +2, 0.03 eV at +1, 0.03 eV at 0, 0.03 eV at −1 and 0.02 eV at −2.", "At a charge of +2 the defect can capture an electron from the conduction-band bottom, which frees 1.74 eV. The atoms then move, by 1.0 amu^½ Å in mass-weighted distance, and give 0.24 eV to phonons, so the emission peaks at 1.50 eV. Of that relaxation, 0.09 eV is the correction for the cell's size, mostly for the ions' polarisation beyond it. The motion and its forces are only those within the cell. By the forces that set off that motion, the phonons' mean energy is 76 meV, and so the Huang–Rhys factor is 3.1. That makes the band 0.32 eV wide at half its height in the cold, and 0.33 eV at 300 K. The two states' parabolas cross 2.4 eV up, which is the classical barrier to capture without light. Any error in DD-RSH-CAM's gap passes into these energies. Stiff modes rule the phonons' mean energy, so the Huang–Rhys factor is a lower bound. This hybrid's light wasn't checked against measurement.", "That near the conduction-band bottom, and at so high a charge, (−1/−2) may not lie in the gap at all, given the error of the correction for the cell's size.", "The levels on the other site are only for information, and are from r²SCAN's energies in the first supercell, counted from HSE06's valence-band top. On C1 it costs 0.18 eV less in mid-gap, and has (+4/+3) at 0.75 eV; (+3/+2) at 1.35 eV; (+2/+1) at 1.74 eV; (+1/0) at 2.21 eV; (0/−1) at 2.74 eV.", "In r²SCAN another spin lay about as low at a charge of +2, +1 and 0. The hybrid wasn't run with that spin, so such a charge may be more stable than it seems here.", "The functionals r²SCAN, HSE06 and DD-RSH-CAM agree that this defect can turn positive (a donor level) or negative (an acceptor level), but not on its charges: in r²SCAN it is stable at a charge of +4, +3, +2, +1, 0 and −1; in HSE06 and DD-RSH-CAM at +4, +3, +2, +1, 0, −1 and −2. A level counts here however deep it is, and needn't dope the crystal. Further charges may be stable in each. Of the levels that can be compared, (+4/+3) differs most: r²SCAN, HSE06 and DD-RSH-CAM put it 18%, 15% and 20% of the way up their gaps, and differ by 5% of the gap. These results aren't independent: each hybrid starts from r²SCAN's structures and spins and tries no other charge, and r²SCAN takes HSE06's band edges.", "Across a series of dopants on C's site in this crystal, r²SCAN, HSE06 and DD-RSH-CAM mostly agree on the trend of the levels that all three give as values. Among 26 dopants, 612 pairs of those levels have the same charges and lie at least 5% of the gap apart in some functional, and all three put 551 of these pairs in the same order. That leaves out any level that one of them doesn't settle, on which they may agree less. On whether a dopant can turn positive, negative, both or neither anywhere in the gap, they agree for 20 of the 24 whose stable charges all three give."]}, "run_times": {"this_property": ["Our DFT code, r²SCAN DFPT permittivity and Born charges with their ground state (8 atoms, 192 k-points, further k-points of its own for the field's response): 10 s on 4 vCPUs (AMD EPYC).", "Our DFT code, RPA@r²SCAN dielectric matrix at one q-point with its ground state (8 atoms, 9 k-points, 742 empty bands, 150 eV screening cutoff): 9 s on 4 vCPUs (AMD EPYC).", "Our DFT code, DD-RSH-CAM single point (8 atoms, 192 k-points): 10 s on 16 vCPUs (AMD EPYC).", "Our DFT code, DD-RSH-CAM's screened stand-in single point with band energies (8 atoms, 192 k-points, bands at 2 k-points): 21 s on 16 vCPUs (AMD EPYC).", "Our DFT code, r²SCAN single point (8 atoms, 192 k-points): 10 s on 4 vCPUs (Intel Xeon).", "Our DFT code, HSE06 single point with band energies (8 atoms, 192 k-points, bands at 2 k-points): 10 s on 16 vCPUs (Intel Xeon).", "Our DFT code, r²SCAN single point with band energies (8 atoms, 300 k-points, bands at 4 k-points): 7 s on 4 vCPUs (Intel Xeon).", "Our DFT code, r²SCAN DFPT Γ-point phonons, permittivity and Born charges with their ground state (8 atoms, 192 k-points, further k-points of its own for the field's response): 13 s on 16 vCPUs (Intel Xeon).", "pydefect, finite-size charge corrections, 81 runs: 2 to 4 s each on 4 vCPUs, summing to 3.1 min.", "Its runs, timed or not, include those on the perfect crystal, and the semilocal search for the defect's structures."]}}